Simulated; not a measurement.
{"formula": "Ba6Sr23", "space_group": "Fm-3m", "property": "relaxed structure and formation energy", "method": {"name": "r²SCAN", "program": "dft", "known_error": "On alloys and other crystals with few anions or none in our tests, it missed measured formation enthalpies by 0.05 eV per atom and volumes by 1.5% on average. Its competing phases and elements may have used any of our builds. Put on one zero, their energies agreed within 0.13 meV per atom in nine of ten, but about one magnetic run in fifty ended in another state."}, "notes": ["A learned potential took the relaxation's first steps, and DFT finished it. No distortion of lower symmetry was looked for, except any that an order of spins or orbitals brings, so the crystal may be unstable against one.", "The hull is built from a list of measured and predicted phases of these elements, in the same method. Most of those were relaxed by a learned potential and then loosely by DFT, which in a few left the potential's cell as it was.", "The states at the Fermi level are averaged over about 0.1 eV.", "A label such as Sr1 counts that element's sites, in the structure's order.", "The formation energy is relative to bcc Ba and fcc Sr (ferromagnetic in r²SCAN, unlike the real metal; the moments lower that metal by about 8 meV per Sr atom).", "Our list of phases has no other structure of this formula, so none was compared."], "caution": "Some of these results are doubtful; see the notes after them.", "structure": {"cell": {"a": 19.333}, "sites": [["Ba", "24e", 0.3003, 0, 0], ["Sr", "4a", 0, 0, 0], ["Sr", "24d", 0, 0.25, 0.25], ["Sr", "32f", 0.1186, 0.1186, 0.1186], ["Sr", "32f", 0.3297, 0.3297, 0.3297]], "relaxed_in": "r²SCAN", "before_relaxation": {"source": "a guess, made by putting other elements into another crystal's structure, and relaxing or resizing it with learned potentials", "space_group": "Fm-3m", "cell": {"a": 19.335}, "sites": [["Ba", "24e", 0.2893, 0, 0], ["Sr", "4a", 0, 0, 0], ["Sr", "24d", 0, 0.25, 0.25], ["Sr", "32f", 0.1192, 0.1192, 0.1192], ["Sr", "32f", 0.3298, 0.3298, 0.3298]]}}, "values": {"formation_energy_eV_per_atom": 0.056, "energy_above_hull_meV_per_atom": 65, "cohesive_energy_eV_per_atom": 1.79, "band_gap_eV": 0.0, "states_at_fermi_level_per_eV_per_atom": 1.06, "unenhanced_sommerfeld_coefficient_mJ_per_K2_per_mol_of_atoms": 2.5, "density_g_per_cm3": 2.61, "volume_Å3_per_atom": 62.29, "magnetic_order": "ferromagnetic", "kind_of_order_is_decided_in_this_method": true, "net_moment_μB_per_formula_unit": 2.06, "dimensions_of_bonding": 3, "is_polar": false, "nearest_neighbours_Å": {"Sr–Sr": 3.95, "Ba–Sr": 4.69}, "neighbours": {"Ba": "12 Sr (4 at 4.69, 4 at 4.78 and 4 at 4.93 Å)", "Sr1": "8 Sr at 3.97 Å [cube]", "Sr2": "8 Sr (4 at 3.95 and 4 at 4.26 Å) and 4 Ba at 4.93 Å [icosahedron]", "Sr3": "10 Sr at 3.97 to 4.59 Å and 3 Ba at 4.78 Å", "Sr4": "9 Sr (3 at 3.95, 3 at 4.32 and 3 at 4.36 Å) and 3 Ba at 4.69 Å [icosahedron]"}, "lowest_mixture_of_other_formulas": [{"formula": "BaSr17", "space_group": "C2/m", "share_of_atoms": 0.813, "formation_energy_eV_per_atom": -0.006, "structure_is_by_analogy": true}, {"formula": "Ba13Sr2", "space_group": "P-1", "share_of_atoms": 0.187, "formation_energy_eV_per_atom": -0.022, "structure_is_from": "Alexandria"}], "energy_above_that_mixture_meV_per_atom": 65}, "notes_on_the_results": {"notes": ["DFT often gives a metal weak moments that the real one lacks, so this one's may not be real."]}, "run_times": {"relaxation_and_ground_state": ["The learned potential PET-MAD, first guess at the structure, which DFT may not use (29 atoms): 10 s on 4 vCPUs (AMD EPYC).", "r²SCAN single point, 2 runs (29 atoms): 32 s (3×3×3 k-mesh, light settings) and 2.2 min (2×2×2 k-mesh, spin-polarised) on 4 vCPUs (Intel Xeon).", "r²SCAN single point, 8 runs (spin-polarised): from 43 s (29 atoms, 32 k-points, light settings) to 10 min (116 atoms, 16 k-points, light settings) on 16 vCPUs (Intel Xeon), summing to 20 min.", "r²SCAN relaxation, 5 runs (spin-polarised): from 71 s (29 atoms, 4×4×4 k-mesh, 2 steps) to 9.0 min (58 atoms, 16 k-points, 6 steps) on 16 vCPUs (Intel Xeon), summing to 26 min.", "r²SCAN single point with band energies (29 atoms, 4×4×4 k-mesh, bands at 22 k-points, spin-polarised): 4.4 min on 16 vCPUs (Intel Xeon).", "Together these used 14 vCPU-hours."]}}